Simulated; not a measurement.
{"formula": "Sr4ZnTi3O12", "space_group": "Im-3m", "property": "magnetic moments under pressure", "method": {"name": "r²SCAN, from cells of slightly less and more volume with the shape and atoms relaxed, at 0 K", "program": "dft", "known_error": "In our tests of r²SCAN on three strongly magnetic metals, the net moment's fall with pressure was within 12% of the measured one in two of them, but three times too small in YFe₂, and in 29 crystals whose d ln m/d ln V was 1 or more, another meta-GGA found no magnetic order in half, and typically differed by a factor of two in the rest."}, "notes": ["The remaining notes are on the crystal's structure and ground state.", "r²SCAN can give a metal moments that are too large, or that the real one lacks, and can choose the wrong order."], "caution": "Some of these results are doubtful; see the notes after them.", "structure": {"cell": {"a": 7.841}, "sites": [["Sr", "8c", 0.25, 0.25, 0.25], ["Zn", "2a", 0, 0, 0], ["Ti", "6b", 0, 0.5, 0.5], ["O", "12d", 0.25, 0, 0.5], ["O", "12e", 0.2567, 0, 0]], "relaxed_in": "r²SCAN", "starting_structure": "a calculated one from the Alexandria database"}, "values": {"log_moment_slope_with_log_volume": null, "hydrostatic_bulk_modulus_GPa": 158}, "ground_state": {"method": "r²SCAN", "program": "dft", "energy_above_hull_meV_per_atom": 78, "magnetic_order": "ferromagnetic"}, "notes_on_the_results": {"notes": ["With 2% less and more volume (steps of 0.02 in ln V), and the shape and atoms relaxed, in the same magnetic order, the pressure changes by +3.30 and −3.01 GPa, which is a bulk modulus of 158 GPa.", "The integral of the spin density's size, which is 0.12 μB per atom, changes by −3.82% when squeezed and by +1.48% when stretched. Those make no single slope, as where the spin state changes. The squeezed side alone gives a d ln m/d ln V of 1.91 and the stretched side 0.74, and neither counts as a result.", "The remaining notes are on the crystal's structure and ground state.", "Its largest moments lie on anions, and r²SCAN could have missed a gap that needs a distortion, or an order of the orbitals or charges.", "The ground state's Fermi level lies about 0.6 eV below a gap of about 2.5 eV, with 2 holes between them for every 20 atoms. The crystal's carriers and moments are those of holes in its anions' p bands. A functional without exact exchange spreads such holes too far, and so can a hybrid on the same symmetric structure. A real crystal would probably trap them, on single anions or in bonds between two, and not be a magnetic metal."]}, "run_times": {"this_property": ["r²SCAN relaxation in a fixed cell, 3 runs (20 atoms, 8×8×8 k-mesh, spin-polarised, 3 steps): 26 to 41 s each on 16 vCPUs (Intel Xeon), summing to 1.7 min."]}}